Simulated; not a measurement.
{"formula": "C12H10Cd2N16", "space_group": "P-1", "property": "orbital make-up of the electronic states", "method": {"name": "r²SCAN+rVV10, with Löwdin's projections of the states", "program": "our DFT code", "known_error": "In our tests on 61 crystals, our DFT code and VASP agreed within 0.05 eV on a centre and 1 point on a share nine times in ten, but another choice of orbitals often changes a share by 10 to 60% of itself, and typically moves a centre by 0.1 eV, or by 0.3 for an early metal's d and 0.7 for a metal's p."}, "notes": ["Our DFT code projects the states on free atoms' orbitals, made orthogonal by Löwdin's method, and our own script averages over energy, so counts and shares are approximate.", "A shell's centre is the mean energy of the middle 80% of its filled states, over all its element's atoms, and its marks are the means around their 10% and 90% points. Its count includes its share of the bonds, so a formally empty shell has one too.", "In our tests against measurement (in arXiv:1505.05245 and arXiv:2007.11150), r²SCAN put the d states of Zn and Cd 1.6 to 3.2 eV too high.", "Energies are from the valence-band top, and states are counted down to −12 eV, or −17 for Cd 4d. A shell may have gaps between its marks, so its centre is a mean and needn't be a level. Weight in a distant band can pull a mark far out, and the centre too.", "The shares of the highest filled and the lowest empty state are means over any states that are degenerate with them. Those within 0.3 eV can differ, since a flatter band nearby can outweigh that state.", "The rest of the states lies in shells that aren't named, such as most elements' outer s, or in no orbital, as between the atoms. Most metals' empty p shells aren't projected on, so their neighbours' counts and shares take in part of that weight.", "The remaining notes are on the crystal's structure and ground state.", "r²SCAN makes azides too stable beside N₂. So an azide can seem stable though the real one would release energy by giving off N₂.", "The gap in r²SCAN+rVV10 is typically 20 to 30% too narrow, by our tests."], "caution": "Some of these results are doubtful; see the notes after them.", "values": {"filled_shells": {"Cd 4d": {"electrons_per_atom": 10.0, "centre_eV": -6.87, "lower_mark_eV": -8.1, "upper_mark_eV": -5.2}, "C 2p": {"electrons_per_atom": 2.7, "centre_eV": -5.57, "lower_mark_eV": -10.2, "upper_mark_eV": -1.9}, "N 2p": {"electrons_per_atom": 3.3, "centre_eV": -4.42, "lower_mark_eV": -7.9, "upper_mark_eV": -0.4}, "H 1s": {"electrons_per_atom": 0.7, "centre_eV": -6.47, "lower_mark_eV": -10.5, "upper_mark_eV": -3.5}}, "shares_within_0.3_eV_of_the_valence_band_top_percent": {"N 2p": 93, "Cd 4d": 3, "C 2p": 2, "the rest": 2}, "shares_within_0.3_eV_of_the_conduction_band_bottom_percent": {"C 2p": 70, "N 2p": 27, "the rest": 3}, "shares_of_the_highest_filled_state_percent": {"N 2p": 91, "Cd 4d": 5, "C 2p": 2, "the rest": 2}, "shares_of_the_lowest_empty_state_percent": {"C 2p": 67, "N 2p": 30, "the rest": 3}}, "structure": {"cell": {"a": 6.53, "b": 7.646, "c": 9.653, "alpha": 81.24, "beta": 88.71, "gamma": 69.08}, "sites": [["Cd", "2i", 0.2088, 0.1064, 0.4472], ["C", "2i", 0.0922, 0.5451, 0.3385], ["C", "2i", 0.1777, 0.4583, 0.2157], ["C", "2i", 0.2027, 0.5697, 0.0932], ["C", "2i", 0.2709, 0.4854, 0.9744], ["C", "2i", 0.287, 0.1909, 0.1097], ["C", "2i", 0.3108, 0.2936, 0.9822], ["N", "2i", 0.0426, 0.449, 0.4467], ["N", "2i", 0.0565, 0.9908, 0.6419], ["N", "2i", 0.1277, 0.9646, 0.7599], ["N", "2i", 0.1936, 0.9437, 0.8732], ["N", "2i", 0.2233, 0.2707, 0.2239], ["N", "2i", 0.4576, 0.4335, 0.6572], ["N", "2i", 0.4699, 0.2936, 0.6207], ["N", "2i", 0.4785, 0.1479, 0.5842], ["H", "2i", 0.0657, 0.6945, 0.3362], ["H", "2i", 0.1658, 0.7202, 0.0902], ["H", "2i", 0.2914, 0.5677, 0.877], ["H", "2i", 0.3193, 0.0401, 0.1198], ["H", "2i", 0.359, 0.2225, 0.8916]], "relaxed_in": "r²SCAN+rVV10", "starting_structure": "a measured one from the Crystallography Open Database"}, "ground_state": {"method": "r²SCAN+rVV10", "program": "our DFT code", "energy_above_hull_meV_per_atom": 335, "magnetic_order": "none"}, "notes_on_the_results": {"notes": ["What a shell has below the lowest energy that is counted, as in the 2s bands of N, O and F, is left out, so its count can be short. That limit may run through a band here, so the marks and centres of C 2p and H 1s may depend on it.", "The remaining notes are on the crystal's structure and ground state.", "Its volume ends 6% smaller than in the measured structure from which it began. The calculation leaves out thermal and zero-point expansion."]}, "run_times": {"this_property": ["Our DFT code, r²SCAN+rVV10 single point with density of states (40 atoms, 48 k-points, 432-point k-mesh for the density of states): 80 s on 16 vCPUs (AMD EPYC)."]}}